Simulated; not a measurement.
{"formula": "Ga2Sn2S5", "space_group": "Pna2_1", "property": "relaxed structure and ground state", "method": {"name": "PBE+D3", "program": "dft", "in_general": "The crystal is relaxed with density functional theory in a plane-wave PAW code, using PBE+D3, with spin. That is PBE, a GGA functional, with the D3(BJ) correction for dispersion forces. DFT starts from a learned potential's guess (PET-MAD or PET-OMat) where that lies near the starting structure, and from the starting structure too where the guess goes far. A few collinear magnetic orders are tried wherever a moment survives, and the relaxation keeps the starting symmetry unless such an order lowers it. All this is at 0 K, for perfectly ordered crystals, without zero-point energy, spin–orbit coupling or a Hubbard U."}, "values": {"volume_Å3_per_atom": 23.04, "density_g_per_cm3": 4.3, "formation_energy_eV_per_atom": -0.636, "band_gap_eV": 1.51, "least_direct_gap_eV": 1.56, "magnetic_order": "none"}, "structure": {"cell": {"a": 12.356, "b": 6.211, "c": 10.808}, "sites": [["Ga", "4a", 0.1804, 0.1392, 0], ["Ga", "4a", 0.2337, 0.6329, 0.1702], ["Sn", "4a", 0.0186, 0.4453, 0.5242], ["Sn", "4a", 0.0493, 0.0511, 0.3059], ["S", "4a", 0.0016, 0.134, 0.0602], ["S", "4a", 0.0599, 0.6346, 0.2501], ["S", "4a", 0.17, 0.9517, 0.8174], ["S", "4a", 0.2119, 0.4856, 0.6495], ["S", "4a", 0.2257, 0.4899, 0.9762]], "relaxed_in": "PBE+D3", "starting_structure": "a measured one from the Crystallography Open Database", "before_relaxation": {"space_group": "Pna2_1", "cell": {"a": 12.41, "b": 6.22, "c": 10.88}, "sites": [["Ga", "4a", 0.1804, 0.145, 0], ["Ga", "4a", 0.2321, 0.6374, 0.1695], ["Sn", "4a", 0.0212, 0.4455, 0.527], ["Sn", "4a", 0.0452, 0.0508, 0.3004], ["S", "4a", 0.0031, 0.138, 0.0578], ["S", "4a", 0.0595, 0.6377, 0.246], ["S", "4a", 0.1711, 0.964, 0.8156], ["S", "4a", 0.2142, 0.4879, 0.6471], ["S", "4a", 0.2271, 0.4934, 0.9778]]}}, "measured": ["Measured at an unlisted temperature: a = 12.410 Å, b = 6.220 Å and c = 10.880 Å (Acta Crystallographica C 39, 814, 1983; COD 2020143). The relaxed volume is 1.2% smaller. In the measured cell, the relaxed fractional coordinates put every atom within 0.08 Å of its measured place."], "notes_on_the_results": {"notes": ["Relaxed Ga₂Sn₂S₅: space group Pna2_1, 36 atoms in the primitive cell, 23.04 Å³ per atom, 4.30 g/cm³", "Neighbours: Ga1 and Ga2 have 4 S at 2.26 to 2.31 Å [GaS₄ tetrahedron, angles 100 to 118°]. Sn1 has 5 S (3 at 2.65 to 2.76 and 2 at 3.09 to 3.23 Å) and 1 Sn at 3.42 Å [1 more S at 3.63 Å]. Sn2 has 6 S at 2.66 to 3.43 Å and 1 Sn at 3.42 Å [1 more S at 3.68 Å]. S1 has 1 Ga at 2.30 Å and 3 Sn (1 at 2.65, 1 at 2.77 and 1 at 3.05 Å). S2 has 1 Ga at 2.31 Å and 3 Sn (1 at 2.66, 1 at 2.67 and 1 at 3.23 Å). S3 and S4 have 2 Ga at 2.28 to 2.30 Å (107 to 109° apart) and 1 Sn at 2.71 to 2.76 Å. S5 has 2 Ga at 2.26 and 2.28 Å (106° apart) and 1 Sn at 3.09 Å. The shortest Ga–Sn distance is 3.53 Å and Ga–Ga 3.64 Å.", "Formation energy: −0.636 eV per atom, from α-Ga (space group Cmce), white Sn (space group I4_1/amd; PBE+D3 puts this form 49 meV per atom lower than grey Sn) and orthorhombic S₈ (space group Fddd).", "Magnetism: no moments survive from a start with parallel spins.", "Band gap (PBE+D3): 1.51 eV, indirect, from a point near k = (0, 0.25, 0) to a point near k = (0.33, 0.33, 0). At their nearest, the two edges' k-points lie 0.19 Å⁻¹ apart. The least direct gap is 1.56 eV, at a point near k = (0, 0.3, 0). Here k is in the reciprocal axes of the conventional cell."]}, "run_times": {"this_calculation": ["The learned potential PET-MAD, first guess at the structure, which DFT may not use (36 atoms): 17 s on 4 vCPUs (AMD EPYC).", "PBE+D3 single point (36 atoms, 12 k-points, spin-polarised): 79 s on 4 vCPUs (Intel Xeon).", "PBE+D3 single point (36 atoms, 54 k-points): 14 s on 16 vCPUs (AMD EPYC).", "PBE+D3 relaxation (36 atoms, 12 k-points, 7 steps): 16 s on 16 vCPUs (Intel Xeon).", "PBE+D3 single point with band energies, 3 runs (36 atoms, 12 k-points): from 22 s (bands at 24 k-points) to 70 s (bands at 48 k-points) on 16 vCPUs (AMD EPYC), summing to 1.9 min.", "s-dftd3, D3 dispersion energies at several volumes (36 atoms): 1 s on 4 vCPUs (Intel Xeon).", "Together these used 46 vCPU-minutes."]}}